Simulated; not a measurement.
{"formula": "Sr6PtP2N", "space_group": "P2_1/c", "property": "relaxed structure and formation energy", "method": {"name": "r²SCAN+rVV10", "program": "our DFT code"}, "notes": ["A learned potential took the relaxation's first steps, and DFT finished it. No distortion of lower symmetry was looked for, except any that an order of spins or orbitals brings, so the crystal may be unstable against one.", "The values with spin–orbit coupling rest on a further run, with no atom moved and the spins started along c. All the others leave it out. In our tests on six compounds, our DFT code and VASP differed by 0.01 eV per atom on average in the coupling's effect on the formation energy.", "In our tests the cohesive energies of 22 transition metals missed by 0.4 eV per atom on average, and a compound carries its elements' errors in proportion.", "A label such as Sr1 counts that element's sites, in the structure's order.", "Our list of phases has no other structure of this formula, so none was compared.", "Its gap is called direct or indirect in the zone of the magnetic cell, which is twice as large as the crystal's primitive cell and folds its bands.", "r²SCAN+rVV10 can choose the wrong magnetic order, or give one to a crystal that really has none."], "caution": "Some of these results are doubtful; see the notes after them.", "structure": {"cell": {"a": 7.133, "b": 7.81, "c": 12.388, "beta": 124.03}, "sites": [["Sr", "4e", 0.1374, 0.1727, 0.4354], ["Sr", "4e", 0.2667, 0.7069, 0.4332], ["Sr", "4e", 0.4034, 0.0536, 0.2683], ["Pt", "2a", 0, 0, 0], ["P", "4e", 0.2129, 0.0905, 0.7491], ["N", "2d", 0.5, 0, 0.5]], "relaxed_in": "r²SCAN+rVV10", "before_relaxation": {"source": "a calculated one from the Alexandria database", "space_group": "P2_1/c", "cell": {"a": 7.192, "b": 7.848, "c": 12.596, "beta": 123.99}, "sites": [["Sr", "4e", 0.1367, 0.1721, 0.4332], ["Sr", "4e", 0.2656, 0.706, 0.4317], ["Sr", "4e", 0.4054, 0.0538, 0.2687], ["Pt", "2a", 0, 0, 0], ["P", "4e", 0.2126, 0.0906, 0.7494], ["N", "2d", 0.5, 0, 0.5]]}}, "values": {"formation_energy_eV_per_atom": -0.967, "energy_above_hull_meV_per_atom": 83, "cohesive_energy_eV_per_atom": 3.93, "band_gap_eV": 0.36, "gap_is_direct": false, "least_direct_gap_eV": 0.44, "density_g_per_cm3": 4.63, "volume_Å3_per_atom": 28.6, "magnetic_order": "antiferromagnetic", "kind_of_order_is_decided_in_this_method": true, "net_moment_μB_per_formula_unit": 0.0, "formation_energy_with_spin_orbit_eV_per_atom": -0.95, "band_gap_with_spin_orbit_eV": 0.34, "dimensions_of_bonding": 3, "is_polar": false, "nearest_neighbours_Å": {"Sr–N": 2.58, "Sr–Pt": 2.95, "Sr–P": 3.04}, "neighbours": {"Sr1": "1 N at 2.61 Å, 1 Pt at 3.00 Å, 3 P (1 at 3.05, 1 at 3.23 and 1 at 3.67 Å) and 5 Sr at 3.63 to 3.81 Å", "Sr2": "1 N at 2.67 Å, 1 Pt at 2.95 Å, 3 P (1 at 3.13, 1 at 3.27 and 1 at 3.71 Å) and 5 Sr at 3.60 to 3.83 Å", "Sr3": "1 N at 2.58 Å, 1 Pt at 2.97 Å and 2 P at 3.04 and 3.08 Å", "Pt": "6 Sr (2 at 2.95, 2 at 2.97 and 2 at 3.00 Å) [octahedron, angles 86 to 94°]", "P": "8 Sr (6 at 3.04 to 3.27 and 2 at 3.67 to 3.71 Å)", "N": "6 Sr (2 at 2.58, 2 at 2.61 and 2 at 2.67 Å) [NSr₆ octahedron, angles 86 to 94°]"}, "lowest_mixture_of_other_formulas": [{"formula": "Sr3PN", "space_group": "Pnma", "share_of_atoms": 0.5, "formation_energy_eV_per_atom": -1.081, "structure_is_from": "our own calculations"}, {"formula": "Sr3P2", "space_group": "I-42d", "share_of_atoms": 0.25, "formation_energy_eV_per_atom": -1.271, "structure_is_from": "the Materials Project"}, {"formula": "Sr3Pt2", "space_group": "R-3", "share_of_atoms": 0.25, "formation_energy_eV_per_atom": -0.769, "structure_is_from": "the Materials Project"}], "energy_above_that_mixture_meV_per_atom": 83}, "notes_on_the_results": {"notes": ["The hull is built from a list of measured and predicted phases of these elements, in the same method. Most of those were relaxed by a learned potential and then loosely by DFT, which in a few left the potential's cell as it was. Unlike the crystal, the competing phases and elements weren't searched for opposed orders of spins that no one atom holds, which could lower some of them.", "Through its 3 P and 1 N, Sr1 shares edges with 6 Sr, and corners with 14 Sr (Sr–P/N–Sr 73 to 180°). Through its 3 P and 1 N, Sr2 shares edges with 5 Sr, and corners with 16 Sr (Sr–N/P–Sr 73 to 180°). Through its 2 P and 1 N, Sr3 shares edges with 3 Sr, and corners with 13 Sr (Sr–N/P–Sr 74 to 180°). That count leaves out Pt.", "The formation energy is relative to fcc Sr (ferromagnetic in r²SCAN+rVV10, unlike the real metal; the moments lower that metal by about 8 meV per Sr atom), fcc Pt, black P (measured enthalpies usually start from red P or else from white P, which lies higher) and N₂ molecules.", "Each spin is spread over several atoms or lies between them. The spin density's absolute value adds up to 0.93 μB per formula unit, and the moments within atomic spheres, without their signs, to 0.13. The state that counts as parallel spins has a net moment of 1.00 μB per formula unit.", "Spin–orbit coupling changes the gap by at most a third, and on average narrows the direct gaps by under a third of the least one, so the bands are taken not to be inverted by it. Its band edges weren't searched for again with spin–orbit coupling, so its gap with that may be too wide."], "on_the_method": {"known_error": "On compounds with a large volume per atom in our tests, it missed measured formation enthalpies by 0.06 eV per atom and volumes by 1.7% on average. Its competing phases and elements may have used any of our builds. Put on one zero, their energies agreed within 0.13 meV per atom in nine of ten, but about one magnetic run in fifty ended in another state."}}, "run_times": {"relaxation_and_ground_state": ["The learned potential PET-MAD, first guess at the structure, which DFT may not use (20 atoms): 12 s on 4 vCPUs (AMD EPYC).", "Our DFT code, r²SCAN+rVV10 single point, 15 runs: from 6 s (20 atoms, 24 k-points, spin-polarised, light settings) to 98 s (40 atoms, 12 k-points, spin-polarised, light settings) on 16 vCPUs, summing to 7.6 min.", "Our DFT code, r²SCAN+rVV10 single point (20 atoms, 24 k-points, light settings): 15 s on 4 vCPUs (Intel Xeon).", "Our DFT code, r²SCAN+rVV10 relaxation, 3 runs (20 atoms): from 10 s (72 k-points, 2 steps) to 15 s (36 k-points, spin-polarised, 5 steps) on 16 vCPUs (AMD EPYC), summing to 36 s.", "Our DFT code, r²SCAN+rVV10 single point, 37 runs (spin-polarised): from 24 s (20 atoms, 12 k-points, light settings) to 5.5 min (40 atoms, 8 k-points, light settings) on 4 vCPUs (Intel Xeon), summing to 82 min.", "Our DFT code, r²SCAN+rVV10 single point, 4 runs (40 atoms, spin-polarised): from 78 s (96 k-points) to 10 min (36 k-points) on 16 vCPUs (Intel Xeon), summing to 18 min.", "Our DFT code, r²SCAN+rVV10 single point with band energies, 4 runs (40 atoms, spin-polarised): from 77 s (36 k-points, bands at 17 k-points) to 3.9 min (36 k-points, bands at 61 k-points) on 16 vCPUs (Intel Xeon), summing to 8.2 min.", "Our DFT code, r²SCAN+rVV10+SOC single point with band energies (40 atoms, 12 k-points, bands at 12 k-points): 41 min on 16 vCPUs (Intel Xeon).", "Together these used 26 vCPU-hours."]}}